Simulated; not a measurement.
{"formula": "SrLa4Pd4", "space_group": "I4/m", "property": "Bader charges", "method": {"name": "r²SCAN, with Bader's analysis of the density", "program": "our DFT code", "known_error": "In our tests on over 100 crystals, our DFT code's and VASP's mean charges of an element differed by 0.01 e in the median, and by about 0.3 e at most, in perchlorates, where our DFT code's match a calculation with all the electrons."}, "notes": ["A Bader charge is not an oxidation state: in a salt it's usually smaller, and in an alloy it also counts how the atoms share the space.", "Our own script averages the atoms' charges, and gives any maximum of the density on a bond between two like atoms of a non-metal or metalloid to those atoms.", "Electrons between the atoms, as in an electride, count as an atom's unless the density has a maximum there."], "values": {"mean_charges_e": {"Sr": 1.26, "La": 1.34, "Pd": -1.65}, "mean_basin_volumes_Å3": {"Sr": 25.7, "La": 27.6, "Pd": 36.2}}, "structure": {"cell": {"a": 9.726, "c": 5.94}, "sites": [["Sr", "2a", 0, 0, 0], ["La", "8h", 0.1792, 0.3885, 0], ["Pd", "8h", 0.112, 0.6914, 0]], "relaxed_in": "r²SCAN", "starting_structure": "a calculated one from the Alexandria database"}, "ground_state": {"method": "r²SCAN", "program": "our DFT code", "energy_above_hull_meV_per_atom": 78, "magnetic_order": "none"}, "run_times": {"this_property": ["Our DFT code, r²SCAN single point with Bader charges (9 atoms, 320 k-points): 40 s on 4 vCPUs (Intel Xeon)."]}}